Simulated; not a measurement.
{"material": "amorphous Hf₆₂Zr₃₈ oxide", "nominal_atomic_percent": {"Hf": 20.67, "O": 66.67, "Zr": 12.67}, "how_its_cells_were_made": "The learned potential PET-MAD-S 1.6 cooled 6 melts of about 102 atoms (starting temperature 4300 to 4500 K) at 95 to 290 K/ps, with its pressure corrected to DFT's, to 45% of their starting temperature, and then to 300 K in a few ps. VASP, in r²SCAN+rVV10 without spin, then relaxed each glass's atoms and volume at 0 K. Springs kept the hot anions from pairing. So fast a quench leaves more disorder than a real glass has, and the composition may really crystallise or unmix.", "cell": "Number 6 of 6. One cell's values scatter about the glass's.", "atoms_in_the_cell": {"Hf": 21, "O": 68, "Zr": 13}, "structure": {"method": "A learned potential's quench, last relaxed in r²SCAN+rVV10 by our DFT code.", "cubic_cell_side_angstrom": 10.833, "positions_angstrom": {"Hf": [[3.95, 10.03, 4.35], [8.13, 6.09, 7.99], [3.9, 6.77, 6.13], [0.87, 4.39, 1.01], [0.49, 7.08, 9.15], [2.03, 1.47, 9.65], [2.76, 6.7, 3.14], [10.32, 10.14, 10.17], [6.64, 5.69, 0.35], [7.51, 8.73, 9.81], [9.43, 0.98, 2.37], [2.29, 9.56, 7.61], [5.32, 8.54, 1.42], [8.98, 4.82, 3.19], [3.69, 3.99, 4.23], [4.87, 10.68, 9.99], [9.99, 7.84, 1.91], [10.24, 3.7, 8.13], [0.63, 2.98, 4.46], [4.95, 3.11, 10.55], [3.12, 1.33, 1.91]], "O": [[2.24, 3.27, 5.65], [6.47, 6.94, 1.92], [6.02, 1.5, 9.7], [3.9, 9.92, 0.82], [7.94, 10.59, 6.75], [9.9, 8.52, 8.74], [10.21, 9.9, 2.54], [2.25, 5.93, 5.1], [4.75, 0.6, 3.03], [4.88, 2.78, 1.77], [7.35, 5.33, 4.49], [10.43, 5.85, 1.7], [0.88, 5.09, 7.36], [9.93, 5.66, 8.94], [6.09, 10.01, 8.53], [2.16, 4.85, 2.64], [8.8, 2.37, 8.91], [7.93, 0.51, 3.74], [10.36, 2.54, 6.13], [3.64, 3.11, 8.99], [8.25, 2.98, 4.16], [2.51, 8.36, 9.66], [9.78, 1.04, 0.39], [9.36, 6.81, 6.52], [6.4, 5.25, 7.54], [4.32, 4.62, 6.13], [1.94, 2.68, 0.62], [6.39, 9.85, 0.35], [2.24, 10.28, 5.69], [3.36, 6.0, 8.07], [10.79, 8.21, 5.0], [4.49, 5.83, 3.75], [0.79, 10.72, 8.71], [7.68, 1.9, 1.58], [8.5, 10.51, 9.38], [3.49, 7.46, 1.36], [2.45, 2.42, 3.41], [7.81, 6.65, 9.96], [5.44, 8.84, 3.39], [3.35, 0.15, 8.64], [10.73, 1.15, 3.93], [3.82, 1.37, 10.8], [5.75, 7.28, 5.77], [7.53, 8.09, 7.81], [8.0, 4.61, 1.44], [5.21, 10.64, 5.69], [8.83, 8.75, 0.53], [4.67, 5.11, 0.06], [1.43, 0.06, 0.35], [10.31, 3.19, 2.34], [2.33, 10.42, 2.92], [5.48, 3.08, 4.47], [7.24, 2.14, 6.59], [1.2, 7.8, 7.35], [6.85, 3.85, 10.23], [7.73, 8.66, 5.19], [1.21, 2.72, 8.33], [8.68, 4.36, 6.99], [10.41, 3.72, 10.38], [5.46, 7.59, 10.31], [3.25, 8.12, 4.58], [10.6, 4.85, 4.5], [1.7, 5.77, 10.43], [0.37, 8.3, 0.1], [4.04, 8.55, 7.2], [10.23, 10.51, 5.82], [8.76, 6.98, 3.24], [1.18, 8.02, 2.62]], "Zr": [[6.37, 1.87, 3.12], [6.13, 9.16, 6.62], [3.6, 6.64, 9.97], [8.65, 2.96, 0.1], [0.35, 6.35, 5.78], [0.66, 9.95, 4.27], [7.41, 1.01, 8.31], [9.27, 8.87, 6.54], [6.77, 4.06, 5.99], [6.83, 7.25, 4.0], [2.7, 4.07, 7.48], [8.84, 1.28, 5.47], [2.05, 9.09, 1.02]]}}, "density": {"method": "The volume that VASP's r²SCAN+rVV10 gave after the learned potential's quench.", "known_error": "It was 4% from the measured density (root mean square) in 45 oxide glasses and dense films.", "g_per_cm3": 7.87}, "thermal_conductivity": {"method": "Calculated by the harmonic theory of Allen and Feldman, in r²SCAN+rVV10 without spin, by our plane-wave PAW DFT code. That relaxed the cell's atoms again at its volume, to 0.003 eV/Å, and found its force constants by perturbation theory, at 500 eV and Γ. They were interpolated to 4×4×4 wavevectors, with the long-ranged forces of the Born charges. A mode's diffusivity sums its couplings to the others by the heat flux, and we gave that sum's delta function a Gaussian's standard deviation of 1.1 meV, which is four spacings of the lower half of the modes. The modes have Bose–Einstein statistics, and the structure is frozen at every temperature. Anharmonicity, the long free paths of sound waves, any electrons' heat and a film's interfaces are left out.", "known_error": "It usually reads low, and it failed its check on films. For about 55 bulk oxide glasses at room temperature, it gave a median 0.8 of the measured value, and 0.65 to 1.1 for eight in ten. About a quarter of those were measured as diffusivities, which we multiplied by our own heat capacities. For 19 oxide and nitride films the median was 0.8 too, but that range was 0.5 to 1.6, and it predicted the changes between one laboratory's films no better than assuming none. In–Zn and In–Ga–Zn oxides read 0.45 to 0.75, and no oxide of Hf or Zr could be checked. Other temperatures are nearly unchecked, and the cold values can be much lower still, as Si₃N₄'s was at 100 K.", "at_300_k_w_per_m_k": 0.867, "along_x_y_and_z_at_300_k_w_per_m_k": [0.849, 0.876, 0.875], "by_temperature_w_per_m_k": {"100 K": 0.411, "150 K": 0.581, "200 K": 0.709, "250 K": 0.801, "300 K": 0.867, "400 K": 0.949, "500 K": 0.995, "600 K": 1.02}}, "dielectric_response": {"method": "Perturbation theory in r²SCAN+rVV10 by our DFT code, on a shifted 2×2×2 mesh, with the ions' part from the harmonic modes at Γ. One soft mode can dominate that part in a cell.", "known_error": "These weren't themselves checked against measurements. In 356 oxide cells both constants were a median 2% above those of a method in VASP, whose static constant erred by about 25% against measured oxides. That one was 1.6 to 1.8 times too high for five of nine films with much La or Zr, and only 0.4 to 0.6 of the four highest measured constants, those of Nb₂O₅, SrTa₂O₆, LaLuO₃ and a bismuth borate.", "electronic_dielectric_constant": 4.48, "static_dielectric_constant": 23.3, "mean_born_charges_e": {"Hf": 5.01, "O": -2.54, "Zr": 5.18}}, "notes_on_the_results": {"remarks": ["1 of the 6 melts showed Bragg peaks at first, and ended amorphous only when cooled again, faster."]}, "run_times": ["r²SCAN+rVV10 relaxation, perturbation theory with a field and Allen–Feldman sums in our DFT code (102 atoms): 903 s on 16 vCPUs (AMD EPYC)."]}